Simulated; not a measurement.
{"formula": "GeSb2Te4", "space_group": "Pbam", "property": "band gap under pressure", "method": {"name": "r²SCAN+rVV10, from cells of slightly less and more volume with the shape and atoms relaxed, at 0 K", "program": "dft", "known_error": "In our tests of r²SCAN on nine mostly stiff crystals without moments, the gap's dE/d ln V was on average 1.0 eV from the measured one and its dE/dP 7 meV per GPa, though a soft crystal's error per GPa can be many times that."}, "notes": ["Its molecules, chains or layers are only weakly bound to one another, so the modulus, and any slope per GPa, is rough.", "The slopes leave out spin–orbit coupling, which can change them.", "The remaining notes are on the crystal's structure and ground state.", "Without spin–orbit coupling, a narrow gap in r²SCAN+rVV10 of a compound of Sb, Te, Hg or Tl can be too wide as well as too narrow."], "caution": "The crystal's structure or ground state is in some doubt; see the notes after the results.", "structure": {"cell": {"a": 8.022, "b": 14.026, "c": 4.152}, "sites": [["Ge", "2a", 0, 0, 0], ["Sb", "4h", 0.1686, 0.3593, 0.5], ["Te", "4g", 0.1021, 0.8003, 0], ["Te", "4h", 0.2444, 0.0512, 0.5]], "relaxed_in": "r²SCAN+rVV10", "starting_structure": "a calculated one from the Alexandria database"}, "values": {"gap_slope_with_pressure_meV_per_GPa": -150, "gap_slope_with_log_volume_eV": 2.76, "least_direct_gap_slope_with_log_volume_eV": 3.83, "hydrostatic_bulk_modulus_GPa": 18.4}, "ground_state": {"method": "r²SCAN+rVV10", "program": "dft", "energy_above_hull_meV_per_atom": 83, "band_gap_eV": 0.14, "band_gap_with_spin_orbit_eV": 0.17, "magnetic_order": "none"}, "notes_on_the_results": {"notes": ["With 1% less and more volume (steps of 0.01 in ln V), and the shape and atoms relaxed, the pressure changes by +0.19 and −0.18 GPa, which is a bulk modulus of 18.4 GPa. Each 1% of volume changes a by 0.37%, b by 0.51% and c by 0.12%.", "The r²SCAN+rVV10 gap changes by −28 meV when squeezed and by +27 meV when stretched, so dE/d ln V is 2.76 eV and dE/dP is −150.3 meV per GPa.", "The least direct gap changes by −39 meV when squeezed and by +38 meV when stretched, so its dE/d ln V is 3.83 eV and its dE/dP is −208.3 meV per GPa.", "The remaining notes are on the crystal's structure and ground state.", "Another structure of this formula, one from Alexandria in space group R-3m, whose strongest bonds, judged by their lengths, form layers, lies 75 meV per atom below the crystal."]}, "run_times": {"this_property": ["r²SCAN+rVV10 relaxation in a fixed cell, 6 runs (14 atoms, 84 k-points): from 13 s (1 step) to 38 s (6 steps) on 16 vCPUs (AMD EPYC), summing to 2.5 min.", "r²SCAN+rVV10 single point with band energies, 3 runs (14 atoms, 60 k-points): from 16 s to 23 s (both of those: bands at 89 k-points) on 16 vCPUs (AMD EPYC), summing to 58 s.", "Together these used 55 vCPU-minutes."]}}